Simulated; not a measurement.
{"formula": "Nb2VRu3", "space_group": "P4/mmm", "property": "relaxed structure and formation energy", "method": {"name": "r²SCAN", "program": "dft", "known_error": "On alloys and other crystals with few anions or none in our tests, it missed measured formation enthalpies by 0.05 eV per atom and volumes by 1.5% on average. Its competing phases and elements may have used any of our builds. Put on one zero, their energies agreed within 0.13 meV per atom in nine of ten, but about one magnetic run in fifty ended in another state."}, "notes": ["A learned potential took the relaxation's first steps, and DFT finished it. No distortion of lower symmetry was looked for, except any that an order of spins or orbitals brings, so the crystal may be unstable against one.", "The hull is built from a list of measured and predicted phases of these elements, in the same method. Most of those were relaxed by a learned potential and then loosely by DFT, which in a few left the potential's cell as it was.", "In our tests the cohesive energies of 22 transition metals missed by 0.4 eV per atom on average, and a compound carries its elements' errors in proportion.", "The states at the Fermi level are averaged over about 0.1 eV.", "A label such as Ru1 counts that element's sites, in the structure's order.", "The formation energy is relative to bcc Nb, bcc V and hcp Ru.", "Our list of phases has no other structure of this formula, so none was compared."], "values": {"formation_energy_eV_per_atom": -0.263, "energy_above_hull_meV_per_atom": 57, "cohesive_energy_eV_per_atom": 6.33, "band_gap_eV": 0.0, "states_at_fermi_level_per_eV_per_atom": 0.96, "unenhanced_sommerfeld_coefficient_mJ_per_K2_per_mol_of_atoms": 2.27, "density_g_per_cm3": 9.99, "volume_Å3_per_atom": 14.96, "magnetic_order": "none", "dimensions_of_bonding": 3, "is_polar": false, "nearest_neighbours_Å": {"V–Ru": 2.55, "Nb–Ru": 2.74}, "neighbours": {"Nb": "8 Ru (4 at 2.74 and 4 at 2.82 Å), 5 Nb (4 at 2.97 and 1 at 3.52 Å) and 1 V at 3.32 Å", "V": "8 Ru at 2.55 Å, 4 V at 2.97 Å and 2 Nb at 3.32 Å", "Ru1": "8 Nb at 2.74 Å and 4 Ru at 2.97 Å [cuboctahedron]", "Ru2": "4 V at 2.55 Å, 4 Nb at 2.82 Å and 5 Ru (1 at 2.88 and 4 at 2.97 Å)"}, "lowest_mixture_of_other_formulas": [{"formula": "NbRu", "space_group": "Immm", "share_of_atoms": 0.467, "formation_energy_eV_per_atom": -0.309, "structure_is_by_analogy": true}, {"formula": "Nb3Ru5", "space_group": "Pbam", "share_of_atoms": 0.267, "formation_energy_eV_per_atom": -0.292, "structure_is_from": "our own calculations"}, {"formula": "V5Ru3", "space_group": "Cmmm", "share_of_atoms": 0.267, "formation_energy_eV_per_atom": -0.367, "structure_is_from": "Alexandria"}], "energy_above_that_mixture_meV_per_atom": 57}, "structure": {"cell": {"a": 2.972, "c": 10.164}, "sites": [["Nb", "2g", 0, 0, 0.3268], ["V", "1a", 0, 0, 0], ["Ru", "1d", 0.5, 0.5, 0.5], ["Ru", "2h", 0.5, 0.5, 0.1419]], "relaxed_in": "r²SCAN", "before_relaxation": {"source": "a calculated one from the Alexandria database", "space_group": "P4/mmm", "cell": {"a": 2.994, "c": 10.229}, "sites": [["Nb", "2g", 0, 0, 0.3265], ["V", "1a", 0, 0, 0], ["Ru", "1d", 0.5, 0.5, 0.5], ["Ru", "2h", 0.5, 0.5, 0.1427]]}}, "notes_on_the_results": {"notes": ["No lower state came from starting with parallel or opposed spins."]}, "run_times": {"relaxation_and_ground_state": ["The learned potential PET-OMat, first guess at the structure, which DFT may not use (6 atoms): 11 s on 4 vCPUs (AMD EPYC).", "r²SCAN single point, 19 runs: from 5 s (6 atoms, 400 k-points, light settings) to 72 s (12 atoms, 200 k-points, spin-polarised, light settings) on 4 vCPUs (Intel Xeon), summing to 6.2 min.", "r²SCAN relaxation (6 atoms, 400 k-points, 5 steps): 13 s on 4 vCPUs (Intel Xeon).", "r²SCAN single point with band energies (6 atoms, 484 k-points, bands at 241 k-points): 18 s on 4 vCPUs (Intel Xeon).", "Together these used 28 vCPU-minutes."]}}